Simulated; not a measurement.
{"formula": "V6Au2CN", "space_group": "P4/mmm", "property": "relaxed structure and formation energy", "method": {"name": "r²SCAN", "program": "our DFT code", "known_error": "On magnetic metals in our tests, it missed measured formation enthalpies by 0.08 eV per atom and volumes by 2% on average. Its competing phases and elements may have used any of our builds. Put on one zero, their energies agreed within 0.13 meV per atom in nine of ten, but about one magnetic run in fifty ended in another state."}, "notes": ["A learned potential took the relaxation's first steps, and DFT finished it. No distortion of lower symmetry was looked for, except any that an order of spins or orbitals brings, so the crystal may be unstable against one.", "The values with spin–orbit coupling rest on a further run, with no atom moved and the spins started along c. All the others leave it out. In our tests on six compounds, our DFT code and VASP differed by 0.01 eV per atom on average in the coupling's effect on the formation energy.", "The hull is built from a list of measured and predicted phases of these elements, in the same method. Most of those were relaxed by a learned potential and then loosely by DFT, which in a few left the potential's cell as it was.", "In our tests the cohesive energies of 22 transition metals missed by 0.4 eV per atom on average, and a compound carries its elements' errors in proportion.", "The states at the Fermi level are averaged over about 0.1 eV.", "A label such as V1 counts that element's sites, in the structure's order.", "The formation energy is relative to bcc V, fcc Au, graphite and N₂ molecules.", "Our list of phases has no other structure of this formula, so none was compared.", "r²SCAN can give a metal moments that are too large, or that the real one lacks, and can choose the wrong order."], "caution": "Some of these results are doubtful; see the notes after them.", "values": {"formation_energy_eV_per_atom": -0.564, "energy_above_hull_meV_per_atom": 1, "cohesive_energy_eV_per_atom": 5.29, "band_gap_eV": 0.0, "states_at_fermi_level_per_eV_per_atom": 0.42, "unenhanced_sommerfeld_coefficient_mJ_per_K2_per_mol_of_atoms": 1.0, "density_g_per_cm3": 9.4, "volume_Å3_per_atom": 12.82, "magnetic_order": "antiferromagnetic", "kind_of_order_is_decided_in_this_method": true, "net_moment_μB_per_formula_unit": 0.0, "formation_energy_with_spin_orbit_eV_per_atom": -0.585, "band_gap_with_spin_orbit_eV": 0.0, "states_at_fermi_level_with_spin_orbit_per_eV_per_atom": 0.42, "dimensions_of_bonding": 3, "is_polar": false, "nearest_neighbours_Å": {"V–N": 1.99, "V–C": 2.0, "V–Au": 2.83}, "neighbours": {"V1": "2 N at 2.00 Å (180° apart), 8 V (4 at 2.82 and 4 at 2.83 Å) and 4 Au at 2.83 Å", "V2": "2 C at 2.00 Å (180° apart), 4 Au at 2.83 Å and 8 V at 2.83 Å", "V3": "1 N at 1.99 Å, 1 C at 2.01 Å (N–V–C 180°), 8 V (4 at 2.82 and 4 at 2.83 Å) and 4 Au at 2.83 Å", "Au": "12 V at 2.83 Å [cuboctahedron]", "C": "6 V (4 at 2.00 and 2 at 2.01 Å) [CV₆ octahedron]", "N": "6 V (2 at 1.99 and 4 at 2.00 Å) [NV₆ octahedron]"}, "shortest_distances_of_other_pairs_Å": {"Au–Au": 4.0}, "lowest_mixture_of_other_formulas": [{"formula": "V3AuN", "space_group": "Pm-3m", "share_of_atoms": 0.5, "formation_energy_eV_per_atom": -0.729, "structure_is_from": "our own calculations"}, {"formula": "V2C", "space_group": "Pnma", "share_of_atoms": 0.3, "formation_energy_eV_per_atom": -0.572, "structure_is_by_analogy": true}, {"formula": "VAu2", "space_group": "Immm", "share_of_atoms": 0.12, "formation_energy_eV_per_atom": -0.168, "structure_is_from": "the Materials Project"}, {"formula": "V3Au", "space_group": "Pm-3n", "share_of_atoms": 0.08, "formation_energy_eV_per_atom": -0.121, "structure_is_from": "the Materials Project"}], "energy_above_that_mixture_meV_per_atom": 1}, "structure": {"cell": {"a": 4.004, "c": 7.997}, "sites": [["V", "2e", 0, 0.5, 0.5], ["V", "2f", 0, 0.5, 0], ["V", "2g", 0, 0, 0.251], ["Au", "2h", 0.5, 0.5, 0.2501], ["C", "1a", 0, 0, 0], ["N", "1b", 0, 0, 0.5]], "relaxed_in": "r²SCAN", "before_relaxation": {"source": "a calculated one, made by putting other elements into a structure from the Materials Project or the Crystallography Open Database and relaxing it with the learned potential PET-OMat", "space_group": "P4/mmm", "cell": {"a": 3.991, "c": 7.981}, "sites": [["V", "2e", 0, 0.5, 0.5], ["V", "2f", 0, 0.5, 0], ["V", "2g", 0, 0, 0.2514], ["Au", "2h", 0.5, 0.5, 0.2505], ["C", "1a", 0, 0, 0], ["N", "1b", 0, 0, 0.5]]}}, "notes_on_the_results": {"notes": ["The V₂C in the mixture lies 9 meV per atom below a measured form, which is in space group Pbcn (COD 1533881).", "In its magnetic order, a distortion strains the crystal by up to 0.6% and shifts atoms by up to 0.02 Å, which is averaged out in the structure that is given."]}, "run_times": {"relaxation_and_ground_state": ["Our DFT code, r²SCAN single point, 20 runs (10 atoms): from 8 s (294 k-points, light settings) to 30 s (294 k-points, spin-polarised, light settings) on 4 vCPUs (AMD EPYC), summing to 6.1 min.", "Our DFT code, r²SCAN single point, 15 runs (spin-polarised): from 15 s (20 atoms, 144 k-points, light settings) to 43 s (20 atoms, 360 k-points) on 16 vCPUs (AMD EPYC), summing to 6.0 min.", "Our DFT code, r²SCAN relaxation, with its SCF unconverged (10 atoms, 294 k-points, spin-polarised): 59 s on 16 vCPUs (AMD EPYC).", "Our DFT code, r²SCAN relaxation (10 atoms, 294 k-points, spin-polarised, 7 steps): 5.0 min on 16 vCPUs (AMD EPYC).", "Our DFT code, r²SCAN relaxation, 7 runs (spin-polarised): from 17 s (10 atoms, 294 k-points, 5 steps) to 61 s (20 atoms, 360 k-points, 4 steps) on 16 vCPUs (AMD EPYC), summing to 3.4 min.", "Our DFT code, r²SCAN single point with band energies (20 atoms, 360 k-points, bands at 226 k-points, spin-polarised): 86 s on 16 vCPUs (AMD EPYC).", "Our DFT code, r²SCAN single point with density of states (20 atoms, 80 k-points, 640-point k-mesh for the density of states, spin-polarised): 41 s on 16 vCPUs (AMD EPYC).", "Our DFT code, r²SCAN+SOC single point with density of states (20 atoms, 80 k-points, 640-point k-mesh for the density of states): 2.4 min on 16 vCPUs (AMD EPYC).", "Together these used 5.7 vCPU-hours."]}}